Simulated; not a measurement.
{"formula": "CsAg2AlF6", "space_group": "R-3", "property": "electric field gradients and quadrupole couplings", "method": {"name": "r²SCAN", "program": "dft", "known_error": "In our tests on 74 crystals, 83 quadrupole couplings of various elements lay typically 10% from the measured ones, and within 25% four times in five, though small ones can be far off."}, "notes": ["The gradients are for atoms at rest. Vzz is the tensor's principal value of largest size. A coupling is the size of eQVzz/h, for the isotope's tabulated quadrupole moment Q (Stone, IAEA, INDC(NDS)-0833, 2021).", "The remaining notes are on the crystal's structure and ground state.", "r²SCAN puts Cu's and Ag's filled d levels too high, so such a compound's gap is typically 1 to 2 eV too narrow, and can close."], "values": {"sites": {"Cs": {"Vzz_1e21_V_per_m2": 5.81, "asymmetry": 0.0, "isotope": "133Cs", "quadrupole_coupling_size_MHz": 0.482, "highest_NQR_line_MHz": 0.103}, "Ag": {"Vzz_1e21_V_per_m2": 4.3, "asymmetry": 0.0}, "Al": {"Vzz_1e21_V_per_m2": -0.02, "asymmetry": 0.0, "Vzz_axis": "along c", "isotope": "27Al", "quadrupole_coupling_size_MHz": 0.072, "highest_NQR_line_MHz": 0.022}, "F": {"Vzz_1e21_V_per_m2": 7.24, "asymmetry": 0.3}}}, "structure": {"cell": {"a": 6.243, "c": 14.452}, "sites": [["Cs", "3a", 0, 0, 0], ["Ag", "6c", 0, 0, 0.2761], ["Al", "3b", 0, 0, 0.5], ["F", "18f", 0.0472, 0.2562, 0.4267]], "relaxed_in": "r²SCAN", "starting_structure": "a calculated one from the Alexandria database"}, "ground_state": {"method": "r²SCAN", "program": "dft", "energy_above_hull_meV_per_atom": 45, "magnetic_order": "none"}, "notes_on_the_results": {"notes": ["By Löwdin's projections, Al's p orbital along the axis of Vzz holds 0.39 electrons, and the two across it 0.37 each on average. These counts move charge from anions to cations, so they compare only between sites with like neighbours, and to about 0.03 electron. In our tests an imbalance of under 0.2 electron followed the gradient poorly."]}, "run_times": {"this_property": ["r²SCAN single point with electric field gradients (10 atoms, 6×6×6 k-mesh): 11 s on 4 vCPUs (Intel Xeon).", "r²SCAN single point (10 atoms, 6×6×6 k-mesh): 12 s on 4 vCPUs (Intel Xeon).", "Together these used 92 vCPU-seconds."]}}